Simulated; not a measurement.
{"material": "amorphous In₅₉Ga₂₄Al₁₇ oxide", "family": "amorphous oxide semiconductors", "design": {"base": "In", "second": "Ga", "second_percent": 24, "third": "Al", "third_percent": 17, "fourth": null, "fourth_percent": 0}, "nominal_atomic_percent": {"Al": 6.8, "Ga": 9.6, "In": 23.6, "O": 60.0}, "method": "One cell of this glass, which learned potentials quenched from the melt and DFT then relaxed. One cell's values scatter about the glass's. Springs kept the hot anions from pairing. So fast a quench leaves more disorder than a real glass has, and the composition may really crystallise or unmix. VASP then calculated the cells in r²SCAN+rVV10 at one k-point, without spin. A cell counts as relaxed if no force is over 0.15 eV/Å. A learned potential proposes how the ions follow a strain or a field, and directions in which it slides are pinned. That can leave one cell's modulus a fifth too high. The moduli are Voigt's averages, an upper bound. Neighbours are counted within 1.32 times the cation's usual distance to its three nearest anions, and their means are over the cations. The mean bond length averages each kind of bond's median. The formation energy is from the elements' crystals and molecules, whose runs had their own cutoff and k-meshes, with no correction. The electrons' responses are plain r²SCAN's. ε∞ is from our DFT code, by perturbation theory on a 3×3×3 mesh, with the cells as VASP had relaxed them. The ions' part of κ is VASP's, with Born charges from a finite field at one k-point. The spectrum is VASP's, of independent electrons on a 3×3×3 mesh, with the empty bands raised by HSE06's shift. Tauc's line is fitted where α is 30,000 to 200,000 per cm, and no gap is given where it ends well below the cells' lowest transitions. The index is at 633 nm, from our DFT code's ε∞, with that spectrum's dispersion.", "check_against_measurements": {"summary": "Against measurements on dense films and bulk glasses of oxides and oxynitrides, this method's mean error, and its root-mean-square error in a change, were: density 1% low and 5% (45 cases); Young's modulus 18% low and 21% (29 cases); index 1% high and 3% (34 cases); dielectric constant κ 3% low and 37% (76 cases); Tauc gap 13% low and 23% (31 cases, and 1 with no value). Over amorphous materials of all sorts, they were 1% high and 2% for 50 bond lengths, and 1% high and 13% for 53 coordination numbers. No formation energy or thermal conductivity was compared. Those cases had ε∞ from VASP's finite field at one k-point, so the index and κ with our DFT code's ε∞ haven't been compared with measurements.", "properties": {"density": {"bar": "met", "least_change_taken_as_resolved": "12%"}, "Young's modulus": {"bar": "missed, with an error in a change of 21% (23% among films), against a bar of 11% and 64% for predicting no change", "least_change_taken_as_resolved": "26%"}, "refractive index": {"bar": "missed, with an error in a change of 4.1% among films, against a bar of 3.5% and 19% for predicting no change", "least_change_taken_as_resolved": "7%"}, "dielectric constant κ": {"bar": "missed, with an error in a change of 37% (45% among films), against a bar of 15% and 90% for predicting no change", "least_change_taken_as_resolved": "57%"}, "mean bond length": {"bar": "missed, with an error in a change of 2.7% among films, against a bar of 2% and 22% for predicting no change", "least_change_taken_as_resolved": "4%"}, "mean coordination number": {"bar": "missed, with an error in a change of 13% (15% among films), against a bar of 10% and 69% for predicting no change", "least_change_taken_as_resolved": "17%"}}}, "atoms_in_the_cell": {"Al": 7, "Ga": 10, "In": 23, "O": 60}, "density_g_per_cm3": 5.996, "youngs_modulus_gpa": 118.959, "mean_coordination": 5.15, "mean_bond_length_angstrom": 2.034, "formation_energy_ev_per_atom": -2.09, "static_dielectric_constant": 14.025, "refractive_index": 2.041, "bulk_modulus_gpa": 120.659, "shear_modulus_gpa": 44.531, "electronic_dielectric_constant": 3.989, "hse06_gap_between_levels_at_gamma_ev": 2.504, "failures": [], "structure_from_the_learned_potential": {"cubic_cell_side_angstrom": 10.779, "positions_angstrom": {"Al": [[3.027, 5.475, 1.191], [3.647, 1.325, 7.545], [9.691, 10.365, 9.448], [5.497, 10.555, 1.345], [7.499, 8.706, 5.745], [10.655, 1.023, 1.882], [8.724, 9.595, 1.194]], "Ga": [[5.235, 6.371, 8.264], [10.737, 7.022, 0.719], [3.204, 4.104, 9.266], [0.07, 5.111, 5.865], [5.218, 2.578, 0.646], [9.027, 4.686, 8.266], [1.473, 6.04, 3.413], [0.747, 10.331, 7.357], [10.687, 7.593, 8.126], [7.863, 7.863, 8.976]], "In": [[2.652, 2.487, 2.371], [7.678, 5.297, 0.219], [8.082, 7.117, 3.297], [5.965, 3.419, 8.159], [4.534, 7.584, 3.961], [5.348, 7.672, 0.717], [7.235, 4.159, 5.482], [5.334, 9.772, 8.422], [4.416, 0.249, 4.754], [2.385, 0.676, 10.314], [2.016, 8.054, 5.813], [10.428, 9.219, 3.825], [7.521, 0.603, 3.515], [8.372, 0.991, 6.77], [5.763, 4.745, 2.74], [0.317, 3.787, 0.246], [3.482, 4.447, 5.925], [8.208, 1.967, 10.592], [1.104, 1.111, 4.868], [0.736, 2.468, 7.754], [2.318, 8.991, 2.07], [9.479, 3.646, 3.236], [2.663, 7.904, 9.514]], "O": [[0.695, 9.864, 5.509], [10.619, 5.332, 4.04], [7.861, 5.071, 3.652], [6.416, 5.306, 7.307], [1.394, 3.845, 6.196], [7.212, 2.605, 6.858], [10.365, 1.3, 6.461], [9.759, 5.439, 0.774], [0.517, 0.45, 9.023], [0.623, 7.288, 9.808], [7.818, 3.845, 9.441], [4.161, 3.797, 1.622], [3.944, 1.115, 1.055], [6.542, 6.723, 9.719], [3.006, 1.716, 4.245], [9.912, 9.305, 7.951], [3.656, 5.334, 7.964], [2.109, 0.872, 6.782], [0.27, 2.194, 3.315], [3.836, 6.531, 10.619], [4.348, 7.957, 8.147], [2.468, 2.47, 8.882], [4.426, 9.041, 2.176], [1.223, 1.886, 0.86], [4.885, 3.524, 9.848], [1.287, 7.9, 3.765], [7.129, 9.718, 1.915], [5.537, 0.667, 3.097], [4.298, 2.856, 6.97], [8.976, 8.119, 4.88], [2.23, 9.44, 0.062], [1.071, 10.538, 2.672], [9.721, 0.161, 0.423], [5.518, 9.49, 10.536], [3.588, 9.119, 4.913], [7.573, 10.436, 5.424], [2.881, 6.222, 4.877], [6.79, 3.712, 1.235], [9.547, 2.66, 1.283], [10.473, 3.761, 9.0], [6.45, 1.188, 0.495], [1.918, 4.544, 2.414], [3.947, 0.403, 8.999], [2.118, 4.67, 10.605], [1.705, 8.726, 7.784], [4.953, 0.285, 6.726], [9.351, 10.746, 2.814], [7.068, 8.654, 7.5], [6.895, 6.608, 1.668], [0.526, 6.701, 6.635], [8.113, 2.457, 4.278], [9.1, 6.541, 8.548], [4.291, 6.284, 2.377], [6.45, 7.746, 4.66], [8.659, 8.958, 10.225], [9.649, 8.133, 1.888], [5.272, 4.452, 4.714], [9.213, 4.499, 6.458], [1.651, 6.876, 1.54], [8.45, 0.759, 8.866]]}}, "structure_relaxed_by_dft": {"cubic_cell_side_angstrom": 10.751, "positions_angstrom": {"Al": [[3.026, 5.452, 1.179], [3.635, 1.342, 7.542], [9.654, 10.333, 9.435], [5.473, 10.521, 1.348], [7.481, 8.668, 5.726], [10.625, 1.029, 1.878], [8.705, 9.572, 1.206]], "Ga": [[5.218, 6.351, 8.236], [10.713, 7.005, 0.722], [3.189, 4.11, 9.219], [0.068, 5.093, 5.827], [5.191, 2.561, 0.645], [8.994, 4.675, 8.236], [1.477, 6.032, 3.395], [0.732, 10.315, 7.334], [10.663, 7.576, 8.094], [7.844, 7.849, 8.953]], "In": [[2.643, 2.472, 2.369], [7.659, 5.28, 0.217], [8.097, 7.084, 3.293], [5.965, 3.392, 8.15], [4.538, 7.565, 3.944], [5.352, 7.649, 0.714], [7.211, 4.119, 5.461], [5.328, 9.762, 8.402], [4.42, 0.266, 4.755], [2.373, 0.675, 10.289], [2.033, 8.041, 5.8], [10.41, 9.209, 3.821], [7.497, 0.614, 3.49], [8.322, 0.927, 6.774], [5.753, 4.735, 2.727], [0.323, 3.784, 0.266], [3.466, 4.409, 5.877], [8.174, 1.967, 10.575], [1.097, 1.153, 4.875], [0.708, 2.464, 7.746], [2.32, 8.979, 2.061], [9.442, 3.651, 3.208], [2.661, 7.868, 9.483]], "O": [[0.715, 9.854, 5.484], [10.57, 5.348, 4.004], [7.834, 5.055, 3.645], [6.403, 5.279, 7.278], [1.377, 3.797, 6.142], [7.213, 2.577, 6.85], [10.315, 1.285, 6.456], [9.727, 5.418, 0.809], [0.497, 0.451, 9.014], [0.626, 7.256, 9.78], [7.794, 3.829, 9.417], [4.141, 3.799, 1.618], [3.918, 1.102, 1.065], [6.525, 6.7, 9.692], [3.011, 1.744, 4.257], [9.859, 9.286, 7.923], [3.616, 5.346, 7.908], [2.108, 0.874, 6.776], [0.26, 2.201, 3.313], [3.848, 6.497, 10.574], [4.335, 7.95, 8.111], [2.45, 2.466, 8.853], [4.42, 9.031, 2.175], [1.216, 1.888, 0.855], [4.868, 3.532, 9.827], [1.302, 7.899, 3.754], [7.101, 9.667, 1.915], [5.511, 0.68, 3.079], [4.293, 2.863, 6.968], [8.971, 8.098, 4.883], [2.213, 9.408, 0.051], [1.08, 10.537, 2.655], [9.691, 0.166, 0.427], [5.501, 9.461, 10.503], [3.618, 9.097, 4.931], [7.528, 10.395, 5.381], [2.878, 6.195, 4.85], [6.782, 3.682, 1.232], [9.519, 2.641, 1.287], [10.44, 3.761, 8.995], [6.427, 1.166, 0.498], [1.886, 4.514, 2.39], [3.961, 0.435, 9.002], [2.107, 4.674, 10.564], [1.692, 8.708, 7.767], [4.952, 0.305, 6.723], [9.324, 10.715, 2.798], [7.052, 8.649, 7.478], [6.889, 6.587, 1.67], [0.54, 6.679, 6.603], [8.081, 2.456, 4.248], [9.079, 6.523, 8.52], [4.278, 6.271, 2.359], [6.45, 7.694, 4.645], [8.657, 8.916, 10.22], [9.64, 8.118, 1.899], [5.25, 4.402, 4.692], [9.183, 4.476, 6.426], [1.668, 6.857, 1.529], [8.392, 0.737, 8.864]]}}, "run_times": ["r²SCAN response to a field in our DFT code, 4 runs (100 atoms): 25 to 35 s each on one H100."]}